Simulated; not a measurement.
{"material": "HfO2 with Y on 3.12% of the cation sites and Ta on 3.12% of the cation sites, stress-free", "series": ["Fluorite oxides with 1 Y on cation sites and 1 Ta on cation sites, in a cell of 32 formula units, stress-free: the host changes", "HfO2 with 1 X on cation sites and 1 Ta on cation sites, in a cell of 32 formula units, stress-free: the element X changes", "HfO2 with 1 Y on cation sites and 1 X on cation sites, in a cell of 32 formula units, stress-free: the element X changes", "HfO2 with n Y on cation sites and n Ta on cation sites, in a cell of 32 formula units, stress-free: the number n changes"], "method": "Plane-wave PAW DFT in our DFT code, with static nuclei, in a neutral periodic cell of 32 formula units, Hf30YTaO64. Structures were searched with the learned potential PET-MAD, which also proposed the steps, and relaxed on r²SCAN+rVV10's forces at the k-point (¼, ¼, ¼). Values in r²SCAN, PBEsol and LDA are each relaxed again in that functional, on its own lattice, and HSE06's are single points on the r²SCAN+rVV10 structures. Energies, gaps and charges are taken on four k-points that include Γ, after a search for lower electronic states, which also tries spin in the main method, and in the others if the gap is narrow. A gap is between the last filled and the first empty level there, a defect's included. The smooth cutoff is centred at 570 eV, or 510 eV in HSE06. The cell's edges are free and its angles held. The polar phase's long axis is a, its polar and spacer layers alternate along b, and its polar axis is c. Space groups are those of the pure oxides. The starting state was tested for a plateau by relaxing its atoms further, towards 0.001 eV/Å, and then its cell if they moved, and any fall of over 0.5 meV per formula unit was kept. The reversed states and any minimum on a route weren't tested so. The cations are in one fixed quasi-random arrangement. Coordinations are Hoppe's effective ones, with their weighted bond lengths. The dopants' and vacancies' sites aren't searched again in the reversed state, so it can differ in energy. Uniform reversal is a climbing elastic band on which the rows of anions along c are held in step, as is the ions' net shift along a and b. The atoms are otherwise free. A barrier is its top over the starting state. That top wasn't tested for a second unstable direction, so a lower way may lie beside it. The polarisation is half the charge that a reversal moves along c, by Berry phases. Those phases, and the images' and the reversed state's energies, are at (¼, ¼, ¼). The steepest slope is the field along c at which the band's own path would run downhill throughout. Nothing is relaxed in a field, so it only estimates the intrinsic coercive field. Real films switch by nuclei and moving walls, at lower fields. The free path holds no atoms, and its barrier depends on the cell's size. It was searched with PET-MAD, on which its way between the saddles rests. The other methods have only the saddle that is highest in the main one.", "known_errors": ["The checks against measurements give mean differences, for r²SCAN+rVV10 unless another method is named. Our marks were set beforehand. A value's is in brackets, and changes between compositions or stresses have to be within 50% of their size, with 80% going the right way.", "The polarisation by the tetragonal route, against spontaneous ones inferred from Y-doped HfO2 films: 12% off on 3 values (mark 20%). This met our marks.", "That polarisation, against √3 times the remanent one of (111) HfO2 films with Ce, Y or Zr: 2.1 times as large on 5 values (mark 20%); the changes are 46% off; 2 of 2 go the right way. This missed our marks. A remanent value counts only the part of a film that is polar and switches.", "The steepest slope of a uniform reversal's energy against its polarisation, on the route where it's least, against the coercive fields along c of (111) HfO2 films with Ce, Y or Zr: 7.7 times as large on 5 values (mark 50%). This missed our marks. Films switch by nuclei and moving walls.", "Barriers have no measured values. Other dopants weren't checked, nor the effects of vacancies or strain.", "VASP's r²SCAN+rVV10 differs by 4% on 22 barriers (of 74 meV per formula unit on average).", "In undoped crystals, on 24 barriers (of 106 meV per formula unit on average), the differences from the RPA are 5% for r²SCAN+rVV10, 7% for r²SCAN, 5% for PBEsol, 9% for LDA and 12% for HSE06.", "The free path is searched twice, the second time harder, and the lower sound one is kept. ", "Our DFT code warns that the Berry phases' mesh is coarse, but 2×2×4 k-points changed 15 polarisations by 0.3% at most.", "Another quasi-random arrangement of the dopants changed 48 uniform barriers by 11% on average, and 37 meV per formula unit at most."], "starting_state": {"r²SCAN+rVV10": {"a_b_c_A": [5.236, 5.024, 5.05], "volume_per_cation_site_A3": 33.21, "by_element": {"Y": {"coordination": 6.8, "bond_A": 2.255, "bader_charge_e": 2.25}, "Hf": {"coordination": 6.8, "bond_A": 2.131, "bader_charge_e": 2.73}, "Ta": {"coordination": 6.6, "bond_A": 2.046, "bader_charge_e": 3.04}, "O": {"coordination": 3.4, "bond_A": 2.129, "bader_charge_e": -1.36}}, "mean_anion_shifts_from_fluorite_A": {"tetragonal_along_a": 0.352, "polar_along_c": 0.286, "antipolar_along_c": 0.285}}, "gap_eV": {"r²SCAN+rVV10": 4.22, "HSE06": 5.36}}, "uniform_reversal": {"by the tetragonal structure": {"motion": "The threefold oxygens go back through their fluorite sites, and the same layers end polar.", "barrier_meV_per_formula_unit": {"r²SCAN+rVV10": 78.2, "r²SCAN": 76.4, "PBEsol": 73.5, "LDA": 71.9, "HSE06": 72.2}, "polarisation_uC_per_cm2": {"r²SCAN+rVV10": 53.8, "r²SCAN": 51.7, "PBEsol": 54.1, "LDA": 56.6}, "steepest_slope_as_a_field_there_and_back_MV_per_cm": {"r²SCAN+rVV10": [18.2, 18.3], "r²SCAN": [18.0, 17.4], "PBEsol": [17.2, 18.3], "LDA": [18.0, 18.1]}, "reversed_state's_energy_meV_per_formula_unit": {"r²SCAN+rVV10": -1.7, "r²SCAN": -1.6, "PBEsol": -1.5, "LDA": -1.5}, "r²SCAN+rVV10": {"tetragonal_minimum": "yes", "anions'_mean_travel_against_the_cations_A": 0.572, "effective_charge_of_an_anion_over_that_travel_e": -1.95, "images": {"charge_switched_uC_per_cm2": [0.0, 7.3, 14.3, 21.5, 28.9, 35.0, 53.3, 71.9, 78.5, 85.9, 93.2, 100.3, 107.6], "energy_meV_per_formula_unit": [0.0, 9.9, 33.5, 59.3, 74.9, 78.1, 72.4, 78.1, 74.6, 58.7, 32.5, 8.5, -1.7], "largest_force_left_eV_per_A": 0.03}}, "top": {"r²SCAN+rVV10": {"a_b_c_A": [5.208, 5.057, 5.06], "volume_per_cation_site_A3": 33.31, "by_element": {"Y": {"coordination": 7.4, "bond_A": 2.287, "bader_charge_e": 2.26}, "Hf": {"coordination": 6.4, "bond_A": 2.125, "bader_charge_e": 2.74}, "Ta": {"coordination": 4.9, "bond_A": 1.96, "bader_charge_e": 3.02}, "O": {"coordination": 3.1, "bond_A": 2.123, "bader_charge_e": -1.36}}, "mean_anion_shifts_from_fluorite_A": {"tetragonal_along_a": 0.291, "polar_along_c": 0.091, "antipolar_along_c": 0.062}}, "gap_eV": {"r²SCAN+rVV10": 4.53, "HSE06": 5.69}}}, "with the layers changing roles": {"motion": "The spacer layers turn polar as the polar ones turn into spacers. Halfway is the Pbcn structure, or the tetragonal one where the antipolar shift vanishes.", "barrier_meV_per_formula_unit": {"r²SCAN+rVV10": 85.9, "r²SCAN": 58.5, "PBEsol": 83.7, "LDA": 128.8, "HSE06": 45.3}, "HSE06_along_the_band": {"about": "The r²SCAN+rVV10 top is image 8, where the start is 0. HSE06 was run on each inner image whose r²SCAN+rVV10 energy over the start is positive and exceeds 80% of HSE06's at that top, and its highest counts as its top. Its own path wasn't relaxed.", "energy_by_image_meV_per_formula_unit": {"2": 30.2, "3": 42.8, "4": 38.5, "5": 14.2, "6": -6.5, "7": 15.4, "8": 41.6, "9": 45.3, "10": 31.4}}, "another_way": "In r²SCAN+rVV10 this band keeps an antipolar shift halfway, as the Pbcn structure does. A second band to the same state, begun by the tetragonal structure, has a barrier of 78.9 meV per formula unit. So this route's other values aren't for the lowest way to that state.", "polarisation_uC_per_cm2": {"r²SCAN+rVV10": 53.8, "r²SCAN": 51.7, "PBEsol": 54.1, "LDA": 56.6}, "steepest_slope_as_a_field_there_and_back_MV_per_cm": {"r²SCAN+rVV10": [15.9, 16.3], "r²SCAN": [17.7, 16.5], "PBEsol": [15.6, 15.9], "LDA": [20.3, 20.8]}, "reversed_state's_energy_meV_per_formula_unit": {"r²SCAN+rVV10": 0.2, "r²SCAN": 0.3, "PBEsol": 0.1, "LDA": 0.0}, "antipolar_shift_near_halfway_A": {"r²SCAN+rVV10": 0.4, "r²SCAN": 0.41, "PBEsol": 0.4, "LDA": 0.37}, "r²SCAN+rVV10": {"anions'_mean_travel_against_the_cations_A": 0.572, "effective_charge_of_an_anion_over_that_travel_e": -1.95, "images": {"charge_switched_uC_per_cm2": [0.0, 10.1, 20.9, 30.5, 39.2, 48.1, 53.8, 59.3, 68.6, 77.1, 86.5, 97.3, 107.6], "energy_meV_per_formula_unit": [0.0, 15.8, 50.7, 75.5, 84.0, 74.0, 63.3, 74.8, 86.0, 77.4, 51.7, 16.2, 0.2], "largest_force_left_eV_per_A": 0.04}}, "top": {"r²SCAN+rVV10": {"a_b_c_A": [5.515, 4.998, 5.125], "volume_per_cation_site_A3": 35.31, "by_element": {"Y": {"coordination": 6.3, "bond_A": 2.248, "bader_charge_e": 2.26}, "Hf": {"coordination": 5.8, "bond_A": 2.086, "bader_charge_e": 2.74}, "Ta": {"coordination": 5.7, "bond_A": 1.986, "bader_charge_e": 3.05}, "O": {"bond_A": 2.086, "bader_charge_e": -1.37}}, "mean_anion_shifts_from_fluorite_A": {"tetragonal_along_a": 0.483, "polar_along_c": -0.091, "antipolar_along_c": 0.317}}, "gap_eV": {"r²SCAN+rVV10": 4.69, "HSE06": 5.84}}}, "across the cation planes": {"motion": "The threefold oxygens go on through a plane of cations, by the Pbcm structure. That moves charge the opposite way to the other two routes.", "barrier_meV_per_formula_unit": {"r²SCAN+rVV10": 164.6, "r²SCAN": 178.3, "PBEsol": 164.8, "LDA": 160.1, "HSE06": 195.1}, "polarisation_uC_per_cm2": {"r²SCAN+rVV10": 68.0, "r²SCAN": 69.4, "LDA": 67.4}, "steepest_slope_as_a_field_there_and_back_MV_per_cm": {"r²SCAN+rVV10": [18.4, 19.0], "r²SCAN": [19.3, 19.7], "PBEsol": [19.6, 20.1], "LDA": [20.0, 21.1]}, "reversed_state's_energy_meV_per_formula_unit": {"r²SCAN+rVV10": 0.2, "r²SCAN": 0.3, "PBEsol": 0.2, "LDA": 0.1}, "r²SCAN+rVV10": {"anions'_mean_travel_against_the_cations_A": 0.69, "effective_charge_of_an_anion_over_that_travel_e": -2.04, "images": {"charge_switched_uC_per_cm2": [0.0, 8.1, 19.1, 32.9, 49.6, 69.2, 87.8, 103.6, 117.0, 128.0, 136.0], "energy_meV_per_formula_unit": [0.0, 10.9, 45.6, 97.9, 145.9, 164.4, 146.0, 97.9, 45.7, 11.1, 0.2], "largest_force_left_eV_per_A": 0.07}}, "top": {"r²SCAN+rVV10": {"a_b_c_A": [5.255, 4.97, 4.962], "volume_per_cation_site_A3": 32.4, "by_element": {"Y": {"coordination": 6.7, "bond_A": 2.264, "bader_charge_e": 2.24}, "Hf": {"coordination": 6.3, "bond_A": 2.118, "bader_charge_e": 2.72}, "Ta": {"coordination": 5.9, "bond_A": 2.01, "bader_charge_e": 3.02}, "O": {"coordination": 3.1, "bond_A": 2.105, "bader_charge_e": -1.36}}, "mean_anion_shifts_from_fluorite_A": {"tetragonal_along_a": 0.375, "polar_along_c": 0.626, "antipolar_along_c": 0.624}}, "gap_eV": {"r²SCAN+rVV10": 4.31, "HSE06": 5.41}}}}, "easiest_uniform_route": {"r²SCAN+rVV10": "by the tetragonal structure or with the layers changing roles (within 2 meV)", "r²SCAN": "with the layers changing roles", "note": "r²SCAN+rVV10 counts the second band with the layers changing roles. The other methods have only the first bands."}, "lowest_free_path_found": {"search": "PET-MAD relaxed 14 paths, towards 3 reversed states. The one that was kept, by its r²SCAN+rVV10 top, began as the route across the cation planes, taken by single rows of oxygen. It has 4 high summits in PET-MAD, of which r²SCAN+rVV10 refined 1. No path began from the second, lower band with the layers changing roles, which might have led to a lower one.", "barrier_meV_per_formula_unit": {"r²SCAN+rVV10": 58.5, "r²SCAN": 62.5, "PBEsol": 57.4, "LDA": 57.5}, "PET-MAD": {"deepest_well_on_the_way_under_both_polar_states_meV_per_formula_unit": 12}, "r²SCAN+rVV10": {"barrier_eV_per_cell": 1.87, "barrier_over_the_lowest_uniform_one": 0.75, "rows_of_oxygen_at_the_top": {"under a fifth of the way": 5, "on their way": 3, "over four fifths of the way": 0}}, "top": {"r²SCAN+rVV10": {"a_b_c_A": [5.229, 4.996, 5.05], "volume_per_cation_site_A3": 32.98, "by_element": {"Y": {"coordination": 6.9, "bond_A": 2.256, "bader_charge_e": 2.25}, "Hf": {"coordination": 6.7, "bond_A": 2.129, "bader_charge_e": 2.73}, "Ta": {"coordination": 6.6, "bond_A": 2.041, "bader_charge_e": 3.03}, "O": {"coordination": 3.3, "bond_A": 2.125, "bader_charge_e": -1.36}}, "mean_anion_shifts_from_fluorite_A": {"tetragonal_along_a": 0.349, "polar_along_c": 0.449, "antipolar_along_c": 0.452}}, "gap_eV": {"r²SCAN+rVV10": 4.25, "HSE06": 5.39}}}, "changes": {"from": "HfO2, stress-free", "the barrier to uniform reversal by the tetragonal structure, in meV per formula unit": {"r²SCAN+rVV10": -7.4, "r²SCAN": -8.2, "PBEsol": -6.3, "LDA": -7.0, "HSE06": -8.0, "methods_agree_on_the_sign": "yes"}, "the barrier to uniform reversal with the layers changing roles, in meV per formula unit": {"r²SCAN+rVV10": -6.9, "r²SCAN": -7.0, "PBEsol": -6.6, "LDA": -5.8, "HSE06": -6.7, "methods_agree_on_the_sign": "yes"}, "the barrier to uniform reversal across the cation planes, in meV per formula unit": {"r²SCAN+rVV10": -3.1, "r²SCAN": -3.7, "PBEsol": -5.7, "LDA": -6.1, "HSE06": -5.0, "methods_agree_on_the_sign": "yes"}, "the barrier on the lowest free path found, in meV per formula unit": {"r²SCAN+rVV10": -2.4, "PBEsol": -2.6, "LDA": -2.2, "methods_agree_on_the_sign": "yes"}, "the polarisation that reverses by the tetragonal structure, in μC/cm²": {"r²SCAN+rVV10": -0.1, "r²SCAN": -0.5, "PBEsol": -0.3, "LDA": -0.3, "methods_agree_on_the_sign": "too close to tell"}, "the polarisation that reverses across the cation planes, in μC/cm²": {"r²SCAN+rVV10": -0.2, "r²SCAN": 0.1, "PBEsol": 0.1, "LDA": 0.0, "methods_agree_on_the_sign": "too close to tell"}}, "r²SCAN+rVV10_structure_at_the_top_by_the_tetragonal_structure": {"cell_A": [[10.415, 0.0, 0.0], [0.0, 10.113, 0.0], [0.0, 0.0, 10.121]], "fractional_positions": {"Y": "0.0029 0.9997 0.0154", "Hf": "0.0050 0.0030 0.5140; 0.9895 0.2472 0.2640; 0.9968 0.2477 0.7647; 0.0000 0.5012 0.0168; 0.0003 0.5043 0.5199; 0.9972 0.7506 0.2663; 0.0026 0.7513 0.7680; 0.2440 0.0030 0.2604; 0.2454 0.0007 0.7607; 0.2559 0.2419 0.0066; 0.2567 0.2452 0.5116; 0.2453 0.4962 0.7630; 0.2579 0.7486 0.0129; 0.2538 0.7458 0.5108; 0.5036 0.0006 0.0129; 0.5053 0.9976 0.5114; 0.4991 0.2460 0.2633; 0.4985 0.2451 0.7617; 0.5073 0.5036 0.0072; 0.5080 0.4954 0.5118; 0.4970 0.7481 0.2580; 0.4915 0.7458 0.7572; 0.7454 0.0044 0.2614; 0.7480 0.9990 0.7651; 0.7546 0.2475 0.0120; 0.7576 0.2486 0.5173; 0.7435 0.5056 0.2637; 0.7466 0.5058 0.7645; 0.7547 0.7529 0.0126; 0.7541 0.7529 0.5159", "Ta": "0.2413 0.4958 0.2615", "O": "0.1467 0.1365 0.1445; 0.1013 0.1391 0.3932; 0.1508 0.1275 0.6371; 0.1139 0.1393 0.8858; 0.0859 0.3922 0.1664; 0.1652 0.3955 0.4046; 0.0955 0.3815 0.6520; 0.1584 0.3911 0.9104; 0.1572 0.6242 0.1497; 0.0967 0.6373 0.4004; 0.1505 0.6300 0.6470; 0.0993 0.6354 0.9029; 0.1070 0.8724 0.1577; 0.1609 0.8929 0.4085; 0.0940 0.8838 0.6524; 0.1584 0.8789 0.8957; 0.3959 0.1283 0.1364; 0.3532 0.1147 0.3899; 0.4001 0.1195 0.6378; 0.3568 0.1133 0.8887; 0.3323 0.3744 0.1539; 0.4079 0.3627 0.4005; 0.3459 0.3657 0.6508; 0.4072 0.3621 0.9028; 0.4015 0.6264 0.1279; 0.3409 0.6155 0.3739; 0.3989 0.6213 0.6255; 0.3514 0.6189 0.8805; 0.3506 0.8743 0.1500; 0.4094 0.8561 0.4058; 0.3439 0.8648 0.6523; 0.4082 0.8602 0.9041; 0.6438 0.1322 0.1409; 0.6017 0.1274 0.3898; 0.6501 0.1280 0.6414; 0.6025 0.1332 0.8926; 0.5854 0.3881 0.1536; 0.6593 0.3798 0.4010; 0.5962 0.3809 0.6513; 0.6580 0.3867 0.9029; 0.6497 0.6315 0.1376; 0.5953 0.6254 0.3852; 0.6486 0.6278 0.6370; 0.6021 0.6334 0.8855; 0.5975 0.8843 0.1514; 0.6572 0.8818 0.3999; 0.5957 0.8799 0.6504; 0.6536 0.8886 0.9044; 0.8864 0.1266 0.1461; 0.8509 0.1166 0.3946; 0.9012 0.1246 0.6399; 0.8512 0.1226 0.8861; 0.8382 0.3709 0.1515; 0.9115 0.3635 0.4080; 0.8454 0.3713 0.6534; 0.9102 0.3613 0.9065; 0.9012 0.6204 0.1505; 0.8464 0.6147 0.4013; 0.8995 0.6225 0.6514; 0.8490 0.6099 0.9038; 0.8470 0.8679 0.1524; 0.9086 0.8651 0.4025; 0.8465 0.8738 0.6451; 0.8945 0.8597 0.8924"}}, "run_times": ["tighter r²SCAN+rVV10 relaxations of the phases in our DFT code, 15 runs (96 atoms): 67 to 188 s each on 8 vCPUs (AMD EPYC, Intel Xeon).", "one route's r²SCAN+rVV10 relaxations and elastic bands in our DFT code, with starts and steps from PET-MAD, 4 runs (96 atoms): 1,167 to 1,658 s each on 8 vCPUs (AMD EPYC, Intel Xeon).", "a search for paths with PET-MAD, and its r²SCAN+rVV10 saddles in our DFT code, 2 runs (96 atoms): 1,455 to 1,909 s each on 16 vCPUs (AMD EPYC).", "r²SCAN+rVV10 single points in our DFT code, with a search for lower electronic states and Bader charges (96 atoms): 1,708 s on 16 vCPUs (Intel Xeon).", "the phases, bands and saddle relaxed again in r²SCAN, in our DFT code, with steps from PET-MAD (96 atoms): 3,061 s on 8 vCPUs (AMD EPYC).", "tighter r²SCAN relaxations of the phases in our DFT code (96 atoms): 435 s on 8 vCPUs (AMD EPYC).", "r²SCAN single points in our DFT code, with a search for lower electronic states (96 atoms): 546 s on 16 vCPUs (AMD EPYC).", "the phases, bands and saddle relaxed again in PBEsol, in our DFT code, with steps from PET-MAD (96 atoms): 2,373 s on 8 vCPUs (AMD EPYC).", "tighter PBEsol relaxations of the phases in our DFT code (96 atoms): 316 s on 8 vCPUs (Intel Xeon).", "PBEsol single points in our DFT code, with a search for lower electronic states (96 atoms): 112 s on 16 vCPUs (AMD EPYC).", "the phases, bands and saddle relaxed again in LDA, in our DFT code, with steps from PET-MAD (96 atoms): 2,555 s on 8 vCPUs (AMD EPYC).", "tighter LDA relaxations of the phases in our DFT code (96 atoms): 461 s on 8 vCPUs (Intel Xeon).", "LDA single points in our DFT code, with a search for lower electronic states (96 atoms): 123 s on 16 vCPUs (AMD EPYC).", "HSE06 single points in our DFT code, with a search for lower electronic states (96 atoms): 80 s on one H200.", "r²SCAN+rVV10 single points in our DFT code, with a search for lower electronic states and Berry phases (96 atoms): 1,418 s on 16 vCPUs (AMD EPYC).", "r²SCAN single points in our DFT code, with a search for lower electronic states and Berry phases (96 atoms): 1,357 s on 16 vCPUs (AMD EPYC).", "PBEsol single points in our DFT code, with a search for lower electronic states and Berry phases (96 atoms): 576 s on 16 vCPUs (AMD EPYC).", "LDA single points in our DFT code, with a search for lower electronic states and Berry phases (96 atoms): 343 s on 16 vCPUs (AMD EPYC).", "r²SCAN+rVV10 single points in our DFT code, with a search for lower electronic states, 3 runs (96 atoms): 167 to 320 s each on 16 vCPUs (AMD EPYC, Intel Xeon).", "HSE06 single points in our DFT code, with a search for lower electronic states (96 atoms): 83 s on one H100."]}